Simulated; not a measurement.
{"reaction": "BCl2(NHiPr) → BCl2(NH2) + propene", "what": "Loss of an alkene from NHiPr in dichloro(isopropylamino)borane, in the gas", "ligands": {"NHiPr": "isopropylamido", "NH2": "amido"}, "about": "Each species is calculated as one uncharged molecule in vacuum, in its lowest form found, whatever its form in a real solid, liquid or vapour. Molecules are chosen to fill series, and some have never been made.", "series": ["Loss of an alkene from NHiPr in MCl2(NHiPr), in the gas", "Loss of an alkene from X in BCl2X, in the gas"], "method": {"program": "The DFT code, in Gaussian basis sets, with all electrons and scalar relativity (X2C).", "structures": "Shapes, conformers and spins were searched with the learned potential OrbMol-v2. The lowest few of each spin were then relaxed in PBE0-D3(BJ), which also gave the harmonic vibrations. That used x2c-TZVPPall on C and H, and the energies' basis on other atoms.", "energies": "Single points on those structures, each with a search for lower electronic states, in x2c-TZVPPall (quadruple zeta from K on) with added diffuse functions, and with no counterpoise correction. Open shells are unrestricted, and so is a singlet where that lowers it. Each species has the spin that is lowest in ωB97M-V, which is the main method. ωB97M(2) is a double hybrid.", "CCSD(T)": "On restricted Hartree–Fock orbitals, in x2c-TZVPPall, plus MP2's change on going to x2c-QZVPPall with added diffuse functions. Hf to Hg instead have cc-pwCVTZ-PP and cc-pwCVQZ-PP, with core potentials. The valence is correlated, with any shells just under it, and the rest is frozen. It isn't extrapolated to a complete basis.", "thermal_terms": "An ideal gas at 1 bar, of rigid rotors with PBE0-D3(BJ)'s unscaled harmonic vibrations. The entropy of modes under about 100 cm⁻¹ is damped by Grimme's formula. Only one conformer counts, so entropies and free energies of floppy molecules are rough. All the methods share these terms, and the spin–orbit shift.", "charges_and_bond_orders": "Intrinsic charges and spin populations come from the DFT code's own form of intrinsic atomic orbitals, and bond orders are Wiberg–Mayer indices in similar orbitals.", "spin_orbit_coupling": "Only degenerate radicals' first-order lowering is counted, from their PBE0 orbitals, or for a free atom from the DFT code's built-in PBE atom."}, "check_against_measurements": "This kind of step is unchecked, as the check had no such case. On 16 measured enthalpies of reductive elimination (of H2, CH4, SiH4 or a halogen, mostly from groups 13 and 14), ωB97M-V is off by a mean of 11 kJ/mol (3.7%), and passes the marks that were set beforehand.", "check_of_the_search": "Of 139 random reactions that were searched again, with 2.5 times the effort and other random starts, 0 of 263 species and 2 of 32 saddles came out over 4 kJ/mol lower. The largest fall in a barrier was 41 kJ/mol (13%). The reaction enthalpies moved by a mean of 0.1 kJ/mol (0.04%). That leaves out 1 whose repeat hadn't ended.", "products_less_reactants": {"enthalpy_at_298_K_kJ_per_mol": {"ωB97M-V": 74.8, "PBE0-D3(BJ)": 85.6, "r²SCAN-D4": 76.5, "ωB97M(2)": 78.5, "CCSD(T)": 74.8}, "agreement": "The 5 values agree on its sign. They span 11 kJ/mol, or 14% of ωB97M-V's.", "its_parts_kJ_per_mol": {"ωB97M-V electronic energy": 85.8, "spin–orbit shift": 0.0, "PBE0-D3(BJ) zero-point energy": -13.2, "heating to 298 K": 2.2}, "PBE0-D3(BJ)_entropy_at_298_K_J_per_mol_K": 171, "ωB97M-V_Gibbs_energy_at_1_bar_kJ_per_mol": {"298 K": 24, "500 K": -13, "700 K": -49}, "D3(BJ)_dispersion's_part_of_PBE0's_value_kJ_per_mol": 11.5}, "barrier": {"path": "One step, in the reactant's spin, in which a hydrogen moves from the alkyl group's second carbon to the ligand's donor atom, whose bond to that group breaks. No other mechanism was searched, and one may be faster.", "search": "It's the lowest found in 24 tries with the learned potential OrbMol-v2, refined in PBE0-D3(BJ). Only the potential's own saddle, which lies close by, was followed downhill to both sides.", "check_against_measurements": "This kind of step is unchecked, as the check had no such case. A check on 9 measured activation energies (of β-hydride elimination from alkyls of B, Al and Ga, and of the decay of SiH4, Si2H6 and GeH4) missed its marks, as only 5 gave a saddle in PBE0. With ωB97M-V added for such saddles, 9 of the same cases give one, and ωB97M-V is off by a mean of 10 kJ/mol (6.3%), and most on Si2H6, whose saddle lies under its products. Its changes between like molecules are 83% off, and too few are clear for a verdict.", "from_the_separate_reactants_to_the_saddle_without_tunnelling": {"enthalpy_at_298_K_kJ_per_mol": {"ωB97M-V": 322.9, "PBE0-D3(BJ)": 317.9, "r²SCAN-D4": 300.5, "ωB97M(2)": 329.7, "CCSD(T)": 331.9}, "agreement": "The 5 values agree on its sign. They span 31 kJ/mol, or 10% of ωB97M-V's.", "its_parts_kJ_per_mol": {"ωB97M-V electronic energy": 345.8, "spin–orbit shift": 0.0, "PBE0-D3(BJ) zero-point energy": -24.1, "heating to 298 K": 1.2}, "PBE0-D3(BJ)_entropy_at_298_K_J_per_mol_K": 13, "ωB97M-V_Gibbs_energy_at_1_bar_kJ_per_mol": {"298 K": 319, "500 K": 317, "700 K": 314}, "D3(BJ)_dispersion's_part_of_PBE0's_value_kJ_per_mol": -1.1}, "saddle_in_PBE0-D3(BJ)": {"imaginary_wavenumber_cm⁻¹": 1646, "breaking": [{"bond": "C–H", "length_Å": 1.26, "order": 0.49}, {"bond": "N–C", "length_Å": 2.267, "order": 0.24}], "forming": [{"bond": "N–H", "length_Å": 1.567, "order": 0.21}], "moving_hydrogen's_intrinsic_charge_e": 0.33, "centre's_intrinsic_charge_e": 0.22, "atoms_Å": "B 0.000 0.000 0.000; Cl 1.120 -1.325 0.475; Cl -1.568 -0.002 0.847; C 2.686 2.614 -1.441; C 2.613 1.149 -1.315; C 2.570 0.284 -2.416; N 0.387 0.911 -0.956; H 2.236 2.963 -2.370; H 2.246 3.125 -0.589; H 3.754 2.866 -1.480; H 2.742 0.719 -0.329; H 2.860 -0.749 -2.272; H 1.366 0.372 -2.054; H 2.678 0.707 -3.408; H -0.285 1.653 -1.118"}}, "rates": {"method": "Transition-state theory for this one path, with no tunnelling or recrossing. It's capped where the step or its reverse would outrun the collisions of hard spheres 5 Å across. It's the forward rate alone, in the high-pressure limit, so a small molecule at a reactor's pressure can be far slower, and a surface far faster. The rates aren't checked against measurements, and an error of 10 kJ/mol changes one 8-fold at 300 °C. The methods share their entropies, whose error can be tenfold too, and isn't in the spread.", "200 °C": {"log10_of_the_rate_per_s": {"ωB97M-V": -22.0, "PBE0-D3(BJ)": -21.5, "r²SCAN-D4": -19.5, "ωB97M(2)": -22.8, "CCSD(T)": -23.0}, "spread_across_methods_in_powers_of_ten": 3.5, "in_ωB97M-V": {"set_by": "the saddle", "ΔH_kJ_per_mol": 324, "log10_of_the_prefactor_of_exp(−ΔH/RT)_per_s": 13.8}}, "300 °C": {"log10_of_the_rate_per_s": {"ωB97M-V": -15.7, "PBE0-D3(BJ)": -15.3, "r²SCAN-D4": -13.7, "ωB97M(2)": -16.3, "CCSD(T)": -16.5}, "spread_across_methods_in_powers_of_ten": 2.9, "in_ωB97M-V": {"set_by": "the saddle", "ΔH_kJ_per_mol": 325, "log10_of_the_prefactor_of_exp(−ΔH/RT)_per_s": 13.9}}, "400 °C": {"log10_of_the_rate_per_s": {"ωB97M-V": -11.3, "PBE0-D3(BJ)": -10.9, "r²SCAN-D4": -9.5, "ωB97M(2)": -11.8, "CCSD(T)": -12.0}, "spread_across_methods_in_powers_of_ten": 2.4, "in_ωB97M-V": {"set_by": "the saddle", "ΔH_kJ_per_mol": 325, "log10_of_the_prefactor_of_exp(−ΔH/RT)_per_s": 14.0}}}, "species": [{"species": "BCl2(NHiPr)", "name": "dichloro(isopropylamino)borane", "formula": "C3H8BCl2N", "spin": "singlet", "starts_relaxed": {"by the learned potential": 32, "by DFT, until clearly higher": 1}, "in_PBE0-D3(BJ)": {"bonds_to_the_centre": [{"ligand": "Cl", "count": 2, "distances_Å": {"B–Cl": 1.764}, "bond_order": 1.11, "relaxed_force_constant_N_per_m": 329, "ligand's_intrinsic_charge_e": -0.12}, {"ligand": "NHiPr", "count": 1, "distances_Å": {"B–N": 1.382}, "bond_order": 1.34, "relaxed_force_constant_N_per_m": 689, "ligand's_intrinsic_charge_e": 0.01}], "angles_degrees": {"Cl–B–Cl": [119], "Cl–B–N": [120, 122]}, "centre's_charge_e": {"intrinsic": 0.23, "Bader": 2.13}, "dipole_moment_D": 3.21, "highest_filled_level_eV": -7.87, "orbital_gap_eV": 7.53, "zero_point_energy_kJ_per_mol": 312.1, "entropy_at_298_K_J_per_mol_K": 387, "strongest_harmonic_infrared_bands_[cm⁻¹,km/mol]": [[658, 76], [945, 223], [1180, 61], [1310, 67], [1540, 318]], "atoms_Å": "B 0.000 0.000 0.000; Cl 1.137 -0.802 1.085; Cl -1.727 -0.096 0.363; C 2.119 2.384 -1.597; C 1.777 0.903 -1.604; C 1.944 0.290 -2.985; N 0.422 0.694 -1.117; H 1.455 2.938 -2.267; H 2.017 2.801 -0.595; H 3.143 2.544 -1.936; H 2.437 0.386 -0.907; H 1.719 -0.776 -2.967; H 1.274 0.769 -3.705; H 2.966 0.423 -3.344; H -0.292 1.124 -1.686"}}, {"species": "BCl2(NH2)", "name": "aminodichloroborane", "formula": "H2BCl2N", "spin": "singlet", "starts_relaxed": {"by the learned potential": 24, "by DFT, until clearly higher": 3}, "in_PBE0-D3(BJ)": {"bonds_to_the_centre": [{"ligand": "Cl", "count": 2, "distances_Å": {"B–Cl": 1.761}, "bond_order": 1.12, "relaxed_force_constant_N_per_m": 336, "ligand's_intrinsic_charge_e": -0.12}, {"ligand": "NH2", "count": 1, "distances_Å": {"B–N": 1.384}, "bond_order": 1.33, "relaxed_force_constant_N_per_m": 688, "ligand's_intrinsic_charge_e": -0.03}], "angles_degrees": {"Cl–B–Cl": [119], "Cl–B–N": [120]}, "centre's_charge_e": {"intrinsic": 0.26, "Bader": 2.15}, "dipole_moment_D": 2.74, "highest_filled_level_eV": -8.61, "orbital_gap_eV": 8.22, "zero_point_energy_kJ_per_mol": 89.5, "entropy_at_298_K_J_per_mol_K": 294, "strongest_harmonic_infrared_bands_[cm⁻¹,km/mol]": [[537, 126], [790, 78], [1090, 300], [1365, 160], [1622, 192]], "atoms_Å": "B 0.000 0.000 0.000; Cl -0.053 0.321 -1.731; Cl 0.436 1.297 1.108; N -0.299 -1.261 0.485; H -0.278 -1.478 1.466; H -0.551 -2.023 -0.118"}}, {"species": "propene", "name": "propene", "formula": "C3H6", "smiles": "C=CC", "spin": "singlet"}], "run_times": ["search over shapes, conformers and spins, with the learned potential OrbMol-v2, 3 runs (6 to 15 atoms): 18 to 124 s each on 4 vCPUs (AMD EPYC).", "PBE0-D3(BJ) relaxations and vibrations, in the DFT code (15 atoms): 106 s on 8 vCPUs (AMD EPYC).", "single points in four functionals, with PBE0's charges and bond orders, in the DFT code, 2 runs (15 atoms): 60 to 89 s each on 8 vCPUs (AMD EPYC).", "PBE0-D3(BJ) relaxations and vibrations, in the DFT code, 2 runs (6 to 9 atoms): 12 to 56 s each on 4 vCPUs (AMD EPYC).", "single points in four functionals, with PBE0's charges and bond orders, in the DFT code, 2 runs (6 to 9 atoms): 25 to 27 s each on 4 vCPUs (AMD EPYC).", "CCSD(T) in a triple-zeta basis, and MP2 in a quadruple-zeta one, in the DFT code, 2 runs (15 atoms): 111 to 124 s each on 16 vCPUs (AMD EPYC).", "CCSD(T) in a triple-zeta basis, and MP2 in a quadruple-zeta one, in the DFT code, 2 runs (6 to 9 atoms): 7 s each on 8 vCPUs (AMD EPYC).", "search for the saddle point, with the learned potential OrbMol-v2 (15 atoms): 191 s on 4 vCPUs (AMD EPYC).", "PBE0-D3(BJ) saddle search and vibrations, in the DFT code (15 atoms): 100 s on 8 vCPUs (AMD EPYC)."]}